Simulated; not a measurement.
{"material": "Fm-3m Ir₂P(111) on Pnma Pt₃Ge₂(100)", "family": "joints between two conductors", "design": {"substrate": "Pt3Ge2", "film": "Ir2P", "fit": 1}, "method": "One abrupt interface between two stoichiometric slabs in vacuum, at 0 K, with the film strained to the substrate. Indices are on the axes of each space group's standard setting. Each crystal was relaxed beforehand in r²SCAN+rVV10 in VASP. The learned potential PET-MAD ranked its faces and endings, and with D3 chose the arrangement, and but for magnetic metals and some other magnets set the film's thinning and inner displacements and each slab's far face, which DFT holds as they are. r²SCAN+rVV10 in our DFT code (PAW, 480 eV, dipole correction) relaxed up to 6 Å on each side of the interface, and the same atoms of each slab alone, for up to three pairs of endings. The values are those of the pair with the highest work of separation less the cost of its two cuts, which is the potential's less what the bare slabs gain in DFT.", "check_against_measurements": {"summary": "The works were compared with published values for 30 pairs. The 6 pairs of solid elements, whose values rest on estimated surface energies, were 0.27 J/m² off (root mean square), but the 24 of a metal on a carbide, nitride or boride, mostly measured as liquid drops and then raised by 28% (the median by which the solid metals' calculated surface energies exceed their liquids' measured surface tensions), were 1.3 J/m² too high on average, and their differences hardly beat predicting none (1.15 against 1.26 J/m²). The work functions of 41 faces, nearly all of elements, were 0.31 eV off, and 0.11 eV too low on average. Works between other compounds, and the distance, are unchecked. About a fifth of the library was added after this comparison: most of its magnets, ordered alloys and semimetals, every crystal of over 24 atoms, and those with Pr, Nd or a noble gas.", "properties": {"work of separation": {"bar": "missed, with an error in a change of 1.18 J/m², against a bar of 0.45 and 1.44 for predicting no change", "least_change_taken_as_resolved": "1.45 J/m²"}, "contact potential": {"bar": "missed, with an error in a change of 0.41 eV, against a bar of 0.30 and 0.82 for predicting no change", "least_change_taken_as_resolved": "0.45 eV"}}}, "warnings": ["Only those faces of Pt₃Ge₂ that have small cells were tried, so it may have one of lower energy.", "Nothing tests how far the two crystals would react in time, or whether this interface could be grown. Other faces, endings or oxygen contents can give very different values."], "substrate": {"formula": "Pt3Ge2", "space_group": "Pnma", "lattice_lengths_A": [12.284, 7.568, 6.879], "face": "(100)", "cells_in_the_ending": 1, "outer_planes_before_relaxing": "Pt₄, Ge₄ at 1.1 Å, Pt₄ at 2.2 Å", "on_the_relaxed_bare_face": "each element's outermost atom lies at a depth of 0.0 Å for Pt and 0.6 Å for Ge", "bare_work_function_eV": 5.07}, "film": {"formula": "Ir2P", "space_group": "Fm-3m", "lattice_lengths_A": [5.531, 5.531, 5.531], "face": "(111)", "cells_in_the_ending": 1, "outer_planes_before_relaxing": "Ir, P at 0.8 Å, Ir at 1.6 Å", "on_the_relaxed_bare_face": "each element's outermost atom lies at a depth of 0.0 Å for Ir and 0.7 Å for P", "note": "The lattice lengths are the unstrained crystal's, and the bare levels the strained film's.", "bare_work_function_eV": 5.0}, "fit": "4 cells of Ir₂P(111) on 1 of Pt₃Ge₂(100), with [1-21] along [001], in 52.1 Å² and 88 atoms; the film is strained by +1.6% and −3.2% in the plane and +1.5% along its normal", "values": {"work_of_separation_J_per_m2": 3.37, "shortest_distance_across_A": 2.58, "contact_potential_eV": -0.07}, "standard_errors": {"work_of_separation_J_per_m2": 0.05, "contact_potential_eV": 0.01, "shortest_distance_across_A": 0.08}, "definitions": {"work_of_separation_J_per_m2": "The energy to part the interface into two relaxed slabs, with the film still strained.", "shortest_distance_across_A": "The shortest distance between an atom of the substrate and one of the film.", "contact_potential_eV": "The film's work function less the substrate's, on the bare faces that join.", "standard_errors": "Rough allowances for tied endings, a field in a slab, charge in r²SCAN's bands or a semimetal's gap on the k-mesh. They aren't statistical, and leave out the method's own error."}, "search": ["the learned potential PET-MAD, with D3's dispersion, relaxed 32 placings of 2 pairs of endings, and has a work of separation of 3.58 J/m² for this one", "Pt₃Ge₂ ends, before relaxing and in one cell of its face, in Pt₄, Ge₄ at 1.1 Å, Pt₄ at 2.2 Å", "Ir₂P ends, before relaxing and in one cell of its face, in Ir, P at 0.8 Å, Ir at 1.6 Å"], "other_endings": ["in the same DFT with Pt₃Ge₂ ending in Pt₂, Ge₄ at 0.4 Å, Pt₂ at 0.8 Å, Pt₄ at 2.4 Å, which ranks 0.08 J/m² behind: contact potential −0.06 eV and work of separation 3.28 J/m², with a bare work function of 5.06 eV for Pt₃Ge₂ and Ir–Ge nearest across (its joined cell's furthest atom, of Ge, moved 0.32 Å)", "another pair of endings ties with the first, in this ranking or in the potential's alone, so its values could have come first"], "bonding": "shortest distance across 2.58 Å (P–Pt, the film's atom first); contacts within 1.17 times their covalent radii and 0.7 Å of both atoms' shortest: P–Pt 3.8 per nm² at 2.58 Å, Ir–Pt 23.0 per nm² at 2.68–3.17 Å, Ir–Ge 5.8 per nm² at 2.85–3.04 Å", "structure": {"cell_A": [[6.879, 0.0, 0.0], [0.0, 7.568, 0.0], [0.0, 0.0, 38.4]], "symbols": "Pt Pt Ge Ge Ge Ge Pt Pt Pt Pt Pt Pt Ge Ge Ge Ge Pt Pt Pt Pt Pt Pt Ge Ge Ge Ge Pt Pt Pt Pt Pt Pt Ge Ge Ge Ge Pt Pt Pt Pt Ir P Ir Ir P Ir Ir P Ir Ir P Ir Ir P Ir Ir P Ir Ir P Ir Ir P Ir Ir P Ir Ir P Ir Ir P Ir Ir P Ir Ir P Ir Ir P Ir Ir P Ir Ir P Ir", "substrate_atoms": 40, "positions_from_the_learned_potential_A": [[5.72, 1.89, 7.43], [2.88, 1.89, 7.44], [0.86, 3.5, 7.72], [0.86, 0.27, 7.71], [4.29, 4.02, 7.83], [4.3, 7.33, 7.83], [6.3, 5.67, 8.07], [2.31, 5.67, 8.1], [6.03, 0.4, 9.71], [6.02, 3.38, 9.71], [2.56, 0.42, 9.73], [2.56, 3.36, 9.73], [6.03, 5.67, 10.65], [2.57, 5.68, 10.69], [4.31, 1.89, 10.89], [0.83, 1.89, 10.93], [4.31, 7.11, 11.92], [4.31, 4.24, 11.92], [0.84, 7.12, 11.94], [0.85, 4.23, 11.94], [4.43, 1.89, 13.39], [0.63, 1.89, 13.48], [2.52, 3.61, 13.86], [2.52, 0.18, 13.86], [6.04, 3.96, 13.91], [6.04, 7.39, 13.9], [4.08, 5.68, 14.25], [1.01, 5.68, 14.4], [4.29, 0.47, 15.71], [4.29, 3.32, 15.72], [0.86, 0.45, 15.92], [0.87, 3.34, 15.92], [4.27, 5.68, 16.72], [0.9, 5.68, 17.02], [5.94, 1.9, 17.13], [2.63, 1.89, 17.09], [5.85, 7.18, 17.94], [5.87, 4.2, 17.93], [2.76, 7.22, 18.02], [2.76, 4.13, 18.02], [5.7, 0.0, 30.97], [3.41, 3.79, 30.3], [4.52, 1.9, 29.37], [3.31, 3.79, 27.82], [4.44, 1.9, 26.99], [5.57, 0.01, 26.19], [4.38, 1.9, 24.58], [5.5, 0.01, 23.76], [3.2, 3.78, 22.97], [5.4, 0.04, 21.35], [3.16, 0.02, 20.53], [4.28, 1.89, 19.54], [5.7, 3.79, 30.97], [3.41, 0.01, 30.3], [4.52, 5.68, 29.37], [3.31, 0.0, 27.82], [4.44, 5.68, 26.99], [5.57, 3.79, 26.19], [4.38, 5.68, 24.58], [5.5, 3.78, 23.76], [3.2, 0.02, 22.97], [5.4, 3.75, 21.35], [3.16, 3.77, 20.53], [4.32, 5.68, 19.74], [2.26, 1.9, 30.97], [6.85, 5.68, 30.3], [1.08, 3.79, 29.37], [6.75, 5.68, 27.82], [1.0, 3.79, 26.99], [2.13, 1.9, 26.19], [0.92, 3.8, 24.57], [2.07, 1.9, 23.79], [6.63, 5.68, 22.92], [2.05, 1.89, 21.34], [6.6, 1.89, 20.54], [0.8, 3.8, 19.83], [2.26, 5.68, 30.97], [6.85, 1.9, 30.3], [1.08, 0.01, 29.37], [6.75, 1.9, 27.82], [1.0, 0.01, 26.99], [2.13, 5.68, 26.19], [0.92, 7.56, 24.57], [2.08, 5.68, 23.78], [6.66, 1.9, 22.94], [2.05, 5.68, 21.39], [6.57, 5.68, 20.59], [0.8, 7.56, 19.83]], "relaxed_positions_A": [[5.72, 1.89, 7.43], [2.88, 1.89, 7.44], [0.86, 3.5, 7.72], [0.86, 0.27, 7.71], [4.29, 4.02, 7.83], [4.3, 7.33, 7.83], [6.3, 5.67, 8.07], [2.31, 5.67, 8.1], [6.03, 0.4, 9.71], [6.02, 3.38, 9.71], [2.56, 0.42, 9.73], [2.56, 3.36, 9.73], [6.03, 5.67, 10.65], [2.57, 5.68, 10.69], [4.31, 1.89, 10.89], [0.83, 1.89, 10.93], [4.31, 7.11, 11.92], [4.31, 4.24, 11.92], [0.84, 7.12, 11.94], [0.85, 4.23, 11.94], [4.49, 1.89, 13.4], [0.64, 1.89, 13.49], [2.51, 3.6, 13.86], [2.51, 0.18, 13.86], [6.06, 3.96, 13.94], [6.06, 7.39, 13.95], [4.08, 5.68, 14.23], [1.05, 5.68, 14.39], [4.28, 0.47, 15.7], [4.28, 3.31, 15.7], [0.86, 0.45, 15.94], [0.86, 3.34, 15.94], [4.25, 5.68, 16.69], [0.88, 5.68, 17.03], [5.93, 1.89, 17.16], [2.62, 1.89, 17.11], [5.83, 7.16, 17.93], [5.83, 4.2, 17.93], [2.78, 7.21, 18.02], [2.78, 4.14, 18.02], [5.68, 0.0, 30.99], [3.4, 3.79, 30.32], [4.51, 1.89, 29.4], [3.3, 3.79, 27.85], [4.42, 1.89, 27.01], [5.56, 0.0, 26.21], [4.4, 1.89, 24.6], [5.51, 0.01, 23.78], [3.2, 3.77, 23.0], [5.4, 0.05, 21.35], [3.17, 0.01, 20.54], [4.33, 1.89, 19.52], [5.68, 3.79, 30.99], [3.4, 0.0, 30.32], [4.51, 5.68, 29.4], [3.3, 0.0, 27.85], [4.42, 5.68, 27.01], [5.56, 3.79, 26.21], [4.38, 5.68, 24.59], [5.51, 3.78, 23.78], [3.2, 0.02, 23.0], [5.4, 3.74, 21.35], [3.17, 3.77, 20.54], [4.34, 5.68, 19.73], [2.24, 1.89, 30.99], [6.84, 5.68, 30.32], [1.07, 3.79, 29.4], [6.74, 5.68, 27.85], [0.98, 3.79, 27.01], [2.12, 1.89, 26.21], [0.92, 3.8, 24.59], [2.07, 1.89, 23.8], [6.63, 5.68, 22.94], [2.07, 1.89, 21.33], [6.62, 1.89, 20.54], [0.81, 3.81, 19.81], [2.24, 5.68, 30.99], [6.84, 1.89, 30.32], [1.07, 0.0, 29.4], [6.74, 1.89, 27.85], [0.98, 0.0, 27.01], [2.12, 5.68, 26.21], [0.92, 7.56, 24.59], [2.08, 5.68, 23.8], [6.67, 1.89, 22.95], [2.07, 5.68, 21.4], [6.59, 5.68, 20.63], [0.81, 7.54, 19.81]], "largest_force_eV_per_A": 0.014}, "run_times": ["structure search with the learned potential PET-MAD and D3 (88 atoms): 166 s on 16 vCPUs (AMD EPYC).", "r²SCAN+rVV10 relaxation of a slab in our DFT code, 5 runs (40 to 88 atoms): 35 to 162 s each on 16 vCPUs (AMD EPYC, Intel Xeon).", "r²SCAN+rVV10 single point of a slab in our DFT code, 5 runs (40 to 88 atoms): 40 to 162 s each on 16 vCPUs (AMD EPYC)."]}